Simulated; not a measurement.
{"formula": "DyNiSb", "space_group": "F-43m", "property": "an insulator's quasiparticle gap, as photoemission measures it", "method": {"name": "G₀W₀, starting from the crystal as relaxed in r²SCAN", "program": "dft", "settings": {"start": "PBE"}, "as_run": ["G₀W₀ from PBE, by the DFT code, on the structure that r²SCAN relaxed in the DFT code, with the screening's full dependence on frequency and without spin–orbit coupling or phonons."], "by_quantity": ["band gap, least direct gap: G₀W₀ from PBE"], "in_general": "One step of many-body perturbation theory corrects a starting functional's band edges for screened exchange and correlation. Excitons, phonons and spin–orbit coupling, which usually lower absorption edges, are left out. Started from r²SCAN it averaged 0.1 eV above 24 simple solids' measured gaps, and started from HSE06 0.3, scattering by 0.2. Those tests extrapolated the basis, where this calculation takes the DFT code's correction for it, and their errors needn't hold where compact d or f levels form a band edge. The DFT code calculates the quasiparticle levels. Our own scripts extrapolate them in k-points, apply the DFT code's correction for the incomplete basis, interpolate the corrections onto the crystal's denser bands, and for heavy atoms may estimate spin–orbit coupling from its effect in r²SCAN.", "caveats": ["One step of GW depends on its start. From PBE it usually leaves gaps too narrow, most with shallow filled d levels, or where it more than doubles PBE's gap.", "Our PAW files hold the 4f electrons of Dy in the core, as those of a trivalent ion, so its 4f moments and levels are left out unless a method treats that shell by name."]}, "notes": ["G₀W₀ from PBE, by the DFT code, on the structure that r²SCAN relaxed in the DFT code, with the screening's full dependence on frequency and without spin–orbit coupling or phonons."], "caution": "Some of these results are doubtful; see the notes after them.", "values": {"band_gap_by_G₀W₀_from_PBE_in_eV": 0.42, "least_direct_gap_by_G₀W₀_from_PBE_in_eV": 1.34, "excess_of_the_least_direct_gap_over_the_band_gap_by_G₀W₀_from_PBE_in_eV": 0.92}, "structure": {"cell": {"a": 6.308}, "sites": [["Dy", "4a", 0, 0, 0], ["Ni", "4c", 0.25, 0.25, 0.25], ["Sb", "4b", 0.5, 0.5, 0.5]], "relaxed_in": "r²SCAN", "starting_structure": "a measured one from the Crystallography Open Database"}, "notes_on_the_results": {"notes": ["Band gap by G₀W₀: 0.42 eV, indirect, from Γ to X. The least direct gap is 1.34 eV, at a point near k = (0.14, 0.05, 0.01). Here k is in the reciprocal axes of the conventional cell.", "In PBE, G₀W₀'s two edge states lie 0.32 eV apart. The quasiparticles' weights Z are 0.76 at the top and 0.71 at the bottom.", "Convergence: 343 k-points, with the screening and the empty bands cut off at 100 eV, give an unconverged 0.83 eV between the final edge states. Extrapolating the mesh, from 128 and 343 points, changes that by 0.00 eV. The DFT code's own correction for the incomplete basis, taken from two further runs on that finer mesh, one without it and one with it and with the program's own choice of bands and screening cutoff, changes those states' separation by −0.41 eV. An edge lies between the mesh's points, where the correction is interpolated. The numerical error is about ±0.25 eV, mostly from the basis. That error's share from the basis isn't measured for this crystal, but is taken as 40% of the correction, and at least 0.25 eV.", "The compact d levels of Ni converge very slowly with the basis in GW, so where they form a band edge, the gap rests on the DFT code's correction for that basis, and may be off by a few tenths of an eV. If the gap lies between d levels of Ni, it is among the least sure in GW, and two starts can differ by over 0.5 eV. The 4f electrons of Dy are held in the core, so this is the gap between the other bands, and any 4f level inside it is missed. Spin–orbit coupling on Sb can narrow the gap by tenths of an eV or more where its p or d states form a band edge, above all a degenerate one."], "on_the_method": {"caveats": ["The compact d levels of Ni converge very slowly with the basis in GW, so where they form a band edge, the gap rests on the DFT code's correction for that basis, and may be off by a few tenths of an eV.", "An edge lies between the mesh's points, where the correction is interpolated. The numerical error is about ±0.25 eV, mostly from the basis. That error's share from the basis isn't measured for this crystal, but is taken as 40% of the correction, and at least 0.25 eV."], "uncertainty_of_the_calculation": {"band gap": "0.25 eV"}}}, "run_times": {"this_calculation": ["G₀W₀@PBE quasiparticle energies with their ground state, 2 runs (3 atoms, 165 bands, 100 eV screening cutoff): 78 s (128 k-points) and 5.0 min (7×7×7 k-mesh) on 4 vCPUs (Intel Xeon).", "G₀W₀@PBE quasiparticle energies without the basis correction, with their ground state (3 atoms, 7×7×7 k-mesh, 165 bands, 100 eV screening cutoff): 45 s on 4 vCPUs (Intel Xeon).", "G₀W₀@PBE quasiparticle energies with the basis correction, with their ground state (3 atoms, 7×7×7 k-mesh, 120 bands, 100 eV screening cutoff): 56 s on 4 vCPUs (Intel Xeon).", "r²SCAN single point with band energies (3 atoms, 7×7×7 k-mesh, bands at 24 k-points): 4 s on 4 vCPUs (Intel Xeon).", "Together these used 32 vCPU-minutes."]}}